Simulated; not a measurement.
{"formula": "Mg2HfIn4", "space_group": "Cmmm", "property": "Bader charges", "method": {"name": "r²SCAN, with Bader's analysis of the density", "program": "our DFT code", "known_error": "In our tests on over 100 crystals, our DFT code's and VASP's mean charges of an element differed by 0.01 e in the median, and by about 0.3 e at most, in perchlorates, where our DFT code's match a calculation with all the electrons."}, "notes": ["Sites are numbered by element in the order of the structure's list, and are given only where an element's atoms differ by 0.05 e or more.", "A Bader charge is not an oxidation state: in a salt it's usually smaller, and in an alloy it also counts how the atoms share the space.", "Our own script averages the atoms' charges, and gives any maximum of the density on a bond between two like atoms of a non-metal or metalloid to those atoms.", "Electrons between the atoms, as in an electride, count as an atom's unless the density has a maximum there.", "The values leave out spin–orbit coupling."], "structure": {"cell": {"a": 8.341, "b": 8.963, "c": 4.495}, "sites": [["Mg", "4g", 0.2091, 0, 0], ["Hf", "2c", 0.5, 0, 0.5], ["In", "4f", 0.25, 0.25, 0.5], ["In", "4i", 0, 0.2755, 0]], "relaxed_in": "r²SCAN", "starting_structure": "a calculated one from the Alexandria database"}, "values": {"mean_charges_e": {"Mg": 1.46, "Hf": 0.91, "In": -0.96}, "charges_of_unlike_sites_e": {"In1": -0.83, "In2": -1.09}, "mean_basin_volumes_Å3": {"Mg": 8.4, "Hf": 20.0, "In": 32.8}}, "ground_state": {"method": "r²SCAN", "program": "our DFT code", "energy_above_hull_meV_per_atom": 53, "magnetic_order": "none"}, "run_times": {"this_property": ["Our DFT code, r²SCAN single point with Bader charges (7 atoms, 512 k-points): 38 s on 4 vCPUs (Intel Xeon)."]}}